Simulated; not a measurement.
{"formula": "Cs2In2(Te4O10)(TeO3)2", "space_group": "P-1", "property": "relaxed structure and ground state", "method": {"name": "B3LYP", "program": "dft", "in_general": "The crystal is relaxed with density functional theory in a plane-wave PAW code, using B3LYP, a hybrid functional that was fitted to molecules, with a fifth of exact exchange, with spin. DFT starts from a learned potential's guess (PET-MAD or PET-OMat) where that lies near the starting structure, and from the starting structure too where the guess goes far. A few collinear magnetic orders are tried wherever a moment survives, and the relaxation keeps the starting symmetry unless such an order lowers it. All this is at 0 K, for perfectly ordered crystals, without zero-point energy, spin–orbit coupling, a Hubbard U or long-range dispersion forces. Here r²SCAN relaxes each crystal first and searches its magnetic orders. B3LYP then relaxes it again on a coarser k-mesh, and its energy is corrected to the usual mesh by the change that r²SCAN shows between the two. In HSE06, where we tested it, that leaves an error of about 2 meV per atom in an insulator, and up to 20 in a metal. Where both functionals give a crystal no moments and a gap of over 0.15 eV, and r²SCAN shows that the coarser mesh displaces its structure, that is corrected in the same way."}, "notes": ["Its formula, as written here, counts as 2 formula units."], "structure": {"cell": {"a": 5.904, "b": 8.093, "c": 11.512, "alpha": 79.32, "beta": 89.65, "gamma": 71.99}, "sites": [["Cs", "2i", 0.1804, 0.6129, 0.3339], ["In", "1a", 0, 0, 0], ["In", "1f", 0.5, 0, 0.5], ["Te", "2i", 0.0623, 0.8323, 0.6482], ["Te", "2i", 0.2064, 0.5296, 0.9175], ["Te", "2i", 0.4899, 0.0226, 0.1658], ["O", "2i", 0.1144, 0.4687, 0.0994], ["O", "2i", 0.1813, 0.2174, 0.4274], ["O", "2i", 0.1646, 0.7649, 0.9231], ["O", "2i", 0.2111, 0.595, 0.7323], ["O", "2i", 0.2452, 0.1193, 0.9007], ["O", "2i", 0.2717, 0.9016, 0.1473], ["O", "2i", 0.2703, 0.8282, 0.5249], ["O", "2i", 0.4132, 0.0685, 0.6739]], "relaxed_in": "B3LYP", "starting_structure": "a measured one from the Crystallography Open Database", "before_relaxation": {"space_group": "P-1", "cell": {"a": 5.808, "b": 7.746, "c": 11.288, "alpha": 79.55, "beta": 89.42, "gamma": 69.38}, "sites": [["Cs", "2i", 0.1813, 0.61, 0.3391], ["In", "1a", 0, 0, 0], ["In", "1f", 0.5, 0, 0.5], ["Te", "2i", 0.0766, 0.8259, 0.6523], ["Te", "2i", 0.2215, 0.5085, 0.9205], ["Te", "2i", 0.4861, 0.0241, 0.1659], ["O", "2i", 0.1107, 0.465, 0.1026], ["O", "2i", 0.1648, 0.2218, 0.4293], ["O", "2i", 0.184, 0.7561, 0.9228], ["O", "2i", 0.2338, 0.5731, 0.7342], ["O", "2i", 0.2395, 0.1287, 0.9023], ["O", "2i", 0.2743, 0.8955, 0.1481], ["O", "2i", 0.2936, 0.8137, 0.5306], ["O", "2i", 0.4068, 0.0767, 0.6727]]}}, "values": {"volume_Å3_per_atom": 19.74, "density_g_per_cm3": 4.91, "formation_energy_eV_per_atom": -1.285, "band_gap_eV": 4.73, "least_direct_gap_eV": 4.77, "magnetic_order": "none"}, "measured": ["Measured at 298 K: a = 5.808 Å, b = 7.746 Å, c = 11.288 Å, α = 79.55°, β = 89.42° and γ = 69.38° (Bae et al., Inorganic Chemistry, 2014; COD 4341257). The relaxed volume is 10.0% larger. In the measured cell, the relaxed fractional coordinates put every atom within 0.18 Å of its measured place."], "notes_on_the_results": {"notes": ["Relaxed Cs₂In₂(Te₄O₁₀)(TeO₃)₂ (its formula unit is taken as CsInTe₃O₈): space group P-1, 26 atoms in the primitive cell, 19.74 Å³ per atom, 4.91 g/cm³", "Neighbours: Cs has 9 O at 3.04 to 3.68 Å [2 more O at 4.02 to 4.08 Å]. In1 and In2 have 6 O at 2.18 to 2.21 Å [InO₆ octahedron]. Te1 and Te3 have 3 O at 1.87 to 1.92 Å [TeO₃ trigonal pyramid]. Te2 has 4 O at 1.86 to 2.17 Å. O1 has 2 Te at 1.90 and 2.17 Å (103° apart) and 1 Cs at 3.20 Å. O2 has 1 Te at 1.87 Å, 1 In at 2.18 Å (Te–O–In 119°) and 2 Cs at 3.18 and 3.68 Å. O3 has 1 Te at 1.86 Å and 1 In at 2.20 Å (Te–O–In 150°). O4 has 2 Te at 1.92 and 2.10 Å (121° apart) and 2 Cs at 3.41 and 3.61 Å. O5 and O8 have 1 Te at 1.88 Å, 1 In at 2.18 to 2.19 Å (Te–O–In 120 to 139°) and 1 Cs at 3.58 to 3.64 Å. O6 and O7 have 1 Te at 1.87 to 1.88 Å, 1 In at 2.20 to 2.21 Å (Te–O–In 121 to 122°) and 1 Cs at 3.04 to 3.19 Å.", "Formation energy: −1.285 eV per atom, from bcc Cs (space group Im-3m), tetragonal In (space group I4/mmm), trigonal Te (space group P3_121) and O₂ molecules.", "Magnetism: no moments.", "r²SCAN had relaxed the crystal to 18.42 Å³ per atom.", "Band gap (B3LYP): 4.73 eV, indirect, from a point near k = (0.31, 0.58, 0.49) to a point near k = (0.52, 0.26, 0.25). At their nearest, the two edges' k-points lie 0.24 Å⁻¹ apart. The least direct gap is 4.77 eV, at a point near k = (0.56, 0.32, 0.39). On this structure r²SCAN's gap is 3.53 eV, and its least direct gap is 3.56 eV. Here k is in the reciprocal axes of the conventional cell."]}, "run_times": {"this_calculation": ["The learned potential PET-MAD, first guess at the structure, which DFT may not use (26 atoms): 19 s on 4 vCPUs (Intel Xeon).", "r²SCAN single point, 3 runs (26 atoms): from 10 s (24 k-points, spin-polarised) to 14 s (80 k-points) on 16 vCPUs (AMD EPYC), summing to 38 s.", "r²SCAN single point (26 atoms, 8 k-points): 10 s on 4 vCPUs (AMD EPYC).", "r²SCAN relaxation (26 atoms, 24 k-points, 7 steps): 12 s on 16 vCPUs (AMD EPYC).", "B3LYP relaxation (26 atoms, 8 k-points, 9 steps): 2.3 min on 16 vCPUs (Intel Xeon).", "r²SCAN single point with band energies, 3 runs (26 atoms, 24 k-points): from 11 s (bands at 40 k-points) to 23 s (bands at 60 k-points) on 16 vCPUs, summing to 54 s.", "B3LYP single point with band energies (26 atoms, 18 k-points, bands at 4 k-points): 26 s on 32 vCPUs (AMD EPYC).", "Together these used 81 vCPU-minutes."]}}